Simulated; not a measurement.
{"formula": "AlP2O6F", "space_group": "C2/c", "property": "band gap", "method": {"name": "HSE06, without phonons or spin–orbit coupling, but for the values that name the coupling", "program": "dft"}, "notes": ["Coordinates of k are in the reciprocal axes of the conventional cell."], "structure": {"cell": {"a": 10.874, "b": 11.795, "c": 4.139, "beta": 111.33}, "sites": [["Al", "4e", 0, 0.231, 0.25], ["P", "8f", 0.237, 0.4183, 0.5657], ["O", "8f", 0.1257, 0.1187, 0.366], ["O", "8f", 0.1282, 0.3412, 0.3722], ["O", "8f", 0.2168, 0.4562, 0.9073], ["F", "4e", 0, 0.7678, 0.25]], "relaxed_in": "r²SCAN", "starting_structure": "a calculated one from the Alexandria database"}, "values": {"band_gap_eV": 7.76, "gap_type": "indirect", "valence_top_at": "zone-boundary point k = (0, 1, 0)", "conduction_bottom_at": "Γ", "least_direct_gap_eV": 8.01, "least_direct_gap_at": "Γ", "band_gap_with_spin_orbit_eV": 7.76}, "ground_state": {"method": "r²SCAN", "program": "dft", "energy_above_hull_meV_per_atom": 89, "band_gap_eV": 6.54, "magnetic_order": "none"}, "notes_on_the_results": {"notes": ["Spin–orbit coupling doesn't change the gap in r²SCAN on this structure, and so is taken not to change HSE06's."], "on_the_method": {"known_error": "In our tests on 19 crystals other than halides to which it gave over 6 eV, HSE06 missed the measured gap, mostly an edge of absorption, by 0.65 eV on average, and was usually too narrow."}}, "run_times": {"this_property": ["HSE06 single point (20 atoms, 24 k-points): 9 s on 16 vCPUs (AMD EPYC).", "r²SCAN+SOC single point with band energies (20 atoms, 36 k-points, with a search for the band edges over many further k-points): 16 s on 16 vCPUs (AMD EPYC).", "Together these used 6.7 vCPU-minutes.", "Of these, the runs added for a study of the band edges with spin–orbit coupling (methods run: r²SCAN+SOC) used 4.3 vCPU-minutes.", "A calculation may also rest on runs that weren't added for it."]}}